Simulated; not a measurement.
{"formula": "V2O5", "space_group": "Pmmn", "property": "point defect", "of": {"defect": "interstitial Li"}, "method": {"name": "r²SCAN+rVV10 supercell at one k-point, searched from several starting structures in PBEsol, corrected for its size, and set against HSE06's band edges", "program": "VASP 6.6.1, with our DFT code for the band edges and the permittivity, and pydefect 0.10.1 for the correction", "known_error": "This sort of defect wasn't checked systematically, but donors' levels deeper than 0.1 eV were 0.4 eV from measured ones on average, and anion vacancies' 0.6 eV; formation energies were 0.5 eV off for Schottky and Frenkel pairs, nearly all in halides, and a like calculation of neutral oxygen vacancies was 0.8 eV off."}, "notes": ["Charges from +1 to −1 were calculated, in a supercell of 112 atoms whose images lie 11.0 Å apart. There, at one mean-value k-point, away from Γ, VASP relaxed seven defect structures with PBEsol, and then, with r²SCAN+rVV10, the best at each charge that the defect held. A relaxation stops, often at its first step in the second functional, once it is predicted to gain under 4 meV more in the first or 8 meV in the second, and that gain is counted. One that runs out of steps may have up to 50 meV left. The size correction (after Kumagai and Oba) uses a static permittivity of 5 to 27 by axis.", "Only its likeliest places were calculated, so a lower one may have been missed. Only the nearest neighbours are listed, so longer bonds may be left out. In such a compound of V, HSE06's gap may be too wide as well as too narrow, and the levels' depths err with it. The edges' error also passes into the formation energies of charged states, and of those with a shallow or localised carrier.", "The remaining notes are on the crystal's structure and ground state.", "A real form can lie above another if it is made at high pressure or temperature. DFT can also misrank two forms, as r²SCAN puts rutile above anatase, and hcp Co above bcc.", "In our tests on thirteen oxides of pentavalent V, the gap in r²SCAN was from 13% narrower than the measured one to 30% wider, and more often wider."], "caution": "The crystal's structure or ground state is in some doubt; see the notes after the results.", "structure": {"origin_choice": 2, "cell": {"a": 3.535, "b": 11.564, "c": 4.222}, "sites": [["V", "4e", 0.25, 0.1018, 0.1118], ["O", "2a", 0.25, 0.25, 1.0064], ["O", "4e", 0.25, 0.1032, 0.4852], ["O", "4e", 0.25, 0.5687, 0.9962]], "relaxed_in": "r²SCAN+rVV10", "starting_structure": "a measured one from the Crystallography Open Database"}, "values": {"host_band_gap_eV": 3.26, "stable_charges": [1, 0], "further_charges_may_be_stable": true, "transition_levels": [{"charges": "+1/0", "above_valence_band_eV": 2.85, "below_conduction_band_eV": 0.41, "kind": "electron localised at the defect"}], "formation_energy_with_fermi_level_at_valence_band_top_eV": {"+1": -2.21, "0": 0.64}, "formation_energy_with_fermi_level_in_mid_gap_eV": -0.58, "growth_for_these_energies": {"favours_the_defect": "most", "chemical_potentials_from_elements_at_0_K_eV": {"Li": -3.73}, "in_equilibrium_with": ["solid V₃O₇ from the Materials Project", "solid LiV₃O₈ from the Materials Project"]}, "unpaired_electrons": {"+1": 0, "0": 1}, "capture_of_a_carrier": {"charge_before": 0, "captures": "hole", "zero_phonon_line_eV": 2.85, "relaxation_energy_eV": 0.39, "mean_phonon_energy_meV": 80, "huang_rhys_factor": 4.8, "classical_barrier_to_nonradiative_capture_eV": 3.93, "emission_peak_if_radiative_eV": 2.46, "emission_width_at_300_K_eV": 0.43}}, "ground_state": {"method": "r²SCAN+rVV10", "program": "our DFT code", "energy_above_hull_meV_per_atom": 13, "magnetic_order": "none"}, "notes_on_the_results": {"notes": ["Aligned by the mean electrostatic potential, HSE06's valence-band top lies 0.66 eV below r²SCAN+rVV10's, and its conduction-band bottom 0.59 eV above r²SCAN+rVV10's, whose gap is 2.01 eV with the supercell's settings. Unless it is said below, a deep level stays put while those edges move, so its depth changes by that edge's shift.", "At the level (+1/0) the electron is localised on and around one V (one with 5 O neighbours). Its energy is taken from the orbital that it fills, in the distorted cell with that orbital empty, since r²SCAN would spread it out, and moves with the conduction-band bottom from r²SCAN to HSE06. It isn't known whether the defect can turn negative, since no starting structure put a second electron into the first one's distortion.", "At a charge of +1, it has 8 O at 2.16 to 2.59 Å. At a charge of 0 the defect has the localised electron. 42% of its orbital is on one V, with 39% in all on three more V, up to 5.0 Å away. The first V's 5 bonds to O, of 1.60 to 2.01 Å, change by between −0.01 and +0.05 Å.", "From its element at 0 K, whatever else that would form, it costs 3.73 eV less.", "At a charge of 0 the defect can capture a hole from the valence-band top, which frees 2.85 eV. The atoms then move, by 1.4 amu^½ Å in mass-weighted distance, and give 0.39 eV to phonons, so the emission peaks at 2.46 eV. Of that relaxation, 0.21 eV is the correction for the cell's size, mostly for the ions' polarisation beyond it. The motion and its forces are only those within the cell. By the forces that set off that motion, the phonons' mean energy is 80 meV, and so the Huang–Rhys factor is 4.8. That makes the band 0.41 eV wide at half its height in the cold, and 0.43 eV at 300 K. The two states' parabolas cross 3.9 eV up, which is the classical barrier to capture without light. Any error in HSE06's gap passes into these energies. Stiff modes rule the phonons' mean energy, so the Huang–Rhys factor is a lower bound. The hole is taken from its band's edge, though by this method it first traps itself in this crystal, by 0.38 eV, which would lower the zero-phonon line by as much. In our tests in GaN, this method's emission peaks were 0.15 to 0.9 eV too low.", "O₂ is taken as no richer than at 1000 K and 1 bar, and all else is at 0 K. With the Fermi level less than 2.21 eV above the valence-band top its energy is below zero, so it would form until it had pushed the Fermi level back.", "The remaining notes are on the crystal's structure and ground state.", "The crystal lies 13 meV per atom above another structure of this formula, one from our own calculations in space group P4/n."]}, "run_times": {"this_property": ["Our DFT code, r²SCAN single point, 2 runs (14 atoms): 7 s (48 k-points) and 10 s (224 k-points) on 4 vCPUs.", "Our DFT code, r²SCAN single point with band energies (14 atoms, 48 k-points, bands at 97 k-points): 6 s on 16 vCPUs (AMD EPYC).", "Our DFT code, r²SCAN single point with band energies, 3 runs (14 atoms): from 6 s (48 k-points, bands at 8 k-points) to 9 s (48 k-points, bands at 31 k-points) on 4 vCPUs (Intel Xeon), summing to 23 s.", "Our DFT code, HSE06 single point with band energies (14 atoms, 64 k-points, bands at 3 k-points): 33 s on 16 vCPUs (AMD EPYC).", "Our DFT code, r²SCAN DFPT Γ-point phonons, permittivity and Born charges with their ground state (14 atoms, 100 k-points, further k-points of its own for the field's response): 23 s on 16 vCPUs (AMD EPYC).", "pydefect, finite-size charge corrections, 14 runs: 3 to 6 s each on 4 vCPUs (AMD EPYC), summing to 53 s.", "Its runs, timed or not, include those on the perfect crystal, and any on an element, but not those behind its hull of competing phases."]}}